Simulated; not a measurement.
{"property": "formation energy and charge levels of a defect in a 2D semiconductor or insulator", "host": "monolayer WTe₂ (2H)", "formula": "WTe2", "defect": "As on a site of Te", "symbol": "As_Te", "series": ["Atoms on a site of Te, in monolayer WTe₂, with what is put in changing", "Monolayers with As on the site of an anion, with the host changing"], "method": "Plane-wave PAW DFT in our DFT code, on a free-standing monolayer that repeats only in its plane, with no symmetry and no vibrations. r²SCAN+rVV10 made 65 rough relaxations in a cell of 36 sites at one k-point, from different sites, remade bonds, random moves and net spins, and from the lowest neutral shapes among 120 relaxations in a learned potential. The search had no starts from the learned potential PET-MAD. In 3,051 other cases its starts gave a neutral form over 0.1 eV (4% of a typical gap) below the other first starts' in 1.0%, and such a form of another defect in 2.4%. That test covered only neutral states. r²SCAN+rVV10 relaxed the lowest few at each charge in the main cell of 108 sites at Γ, and HSE06, which has no dispersion here, relaxed the lowest few of those, and each charge's shape at the next. r²SCAN+rVV10 also tried HSE06's lowest. rev-vdW-DF2 relaxed only r²SCAN+rVV10's lowest, or failing that HSE06's. Each of these three functionals has its own lattice, which is held. Forces were brought under 0.025 eV/Å. The charges from −2 to +2 were tried. The screened hybrid is a single point on HSE06's structure. It is r²SCAN with a share of exact exchange that follows the sheet's calculated screening, from 5% at short range to 100% at long range. Spin–orbit coupling is only in the values that name it, which are single points with any moment along the normal. Each listed charge's lowest state in the main cell was tested by our DFT code's search for lower electronic states. A charged cell is corrected to a lone defect by our own form of the dielectric-slab correction (after Komsa and others, Phys. Rev. X 4, 031044), with r²SCAN+rVV10's static polarisabilities and the far atoms' potentials.", "lab_check_and_known_error": "This kind missed its lab check for levels, sites and ionisation energies, and passed it for the type of doping. The levels were measured by tunnelling in Mo and W dichalcogenides on substrates, while these sheets are free, and are themselves uncertain by 0.1 to 0.35 eV. With spin–orbit shifts added, HSE06's one-electron levels missed 21 measured depths by 0.30 eV on average (14% of the gap, against a mark of 10%), mostly by being shallower, and ordered 87% of clearly different pairs rightly. Its charge transition levels missed 12 by 0.29 eV (15%), the screened hybrid's by 0.27 (14%), and both ordered only 55% rightly. HSE06 had the measured type of doping in 24 of 26 cases, and the site, shape or spin in 10 of 14, some of them measured on thicker crystals, and two hosts' ionisation energies missed by 3% on average. Before doubtful measurements were set aside those were 25 of 29, 10 of 15 and, for three hosts, 6%. No formation energy was checked against a measurement. In r²SCAN+rVV10, and mostly in Mo and W dichalcogenides, a cell about twice as large moved formation energies and levels by 0.02 eV on average (under 1% of the mean energy or gap), though a shallow carrier's can move by 0.2. In that functional VASP repeated 49 formation energies to 0.02 eV on average (0.7% of their mean size), and 99 levels to under 0.01 eV (0.3% of the gap). In 59 cases from across this kind, a search with three times the starts found an HSE06 state that was over 0.1 eV lower (4% of a typical gap) at 10 of 195 charges, by up to 0.85 eV, though at none in a Mo or W dichalcogenide.", "definitions": "A defect counts as named while its guests stay near their sites and no other atom leaves its own by most of a bond. Other defects of the same atoms, such as swaps, weren't searched in full. Charge transition levels are thermodynamic, between the lowest shapes and spins found at each charge, and include the weakly screened energy of charging a sheet in vacuum. Of the band gaps, only the screened hybrid's and G₀W₀'s have that energy too, so a level just beyond another method's edge (a negative depth) can be inside a free sheet's gap. The screened hybrid's depths can be a few tenths of an eV too large, as its gap is mostly wider than G₀W₀'s and lacks spin–orbit coupling. A substrate or a dielectric would narrow the gap, and make donors and acceptors shallower. A carrier spreads over the cell if its mean weight on the outer half of the atoms is over 60% of that on all. A charge that is only such a carrier isn't counted, and a method that doesn't hold a charge has no value for its levels. A defect that is positive at mid-gap acts as a donor, and one that is negative as an acceptor, while a neutral one may still be a deep trap. There two charges are given where a level lies within 0.1 eV, and a neutral defect's spread carrier counts as given up. The screening length is 2π times the in-plane polarisability. One-electron levels are Kohn–Sham eigenvalues above that method's valence band, aligned by the far atoms with no charge correction. They're among the ten bands on either side of the last filled one, less those that spread over the cell. Without spin or spin–orbit coupling each holds two electrons. HSE06's solid reservoirs have r²SCAN+rVV10's cells, which are scaled to its own minimum unless they hold layers, chains or molecules. In a limit that is rich in one of the host's elements, the monolayer sets the other's, and no further compound is considered. A method in which the monolayer is unstable against its elements has no such limits. Heights count from the bent sheet, and nearest atoms are in Å from the defect's middle, with z along the normal. Moments are Hirshfeld's. A small v is a vacancy.", "notes": ["This semiconducting 2H form of WTe₂ is metastable. In r²SCAN+rVV10 the 1T′ monolayer is 0.12 eV lower for each formula unit.", "As_Te(+1) is counted, in r²SCAN+rVV10 and the runs that start from it, with another shape. There: One As lies 0.83 Å inwards from a site of Te, with 3 W at 2.49 Å and 1 Te at 2.66 Å.", "In r²SCAN+rVV10 the level to the charge +2 lies well inside the valence band, and isn't listed.", "At the charge -2, r²SCAN+rVV10 didn't hold a further electron at the defect.", "In the screened hybrid the charge +1 is stable over less than 0.15 eV, which is within the method's error."], "host_values": {"lattice_constants_Å": {"HSE06": [3.52], "r²SCAN+rVV10": [3.538], "rev-vdW-DF2": [3.541]}, "bonds_in_HSE06_Å": {"W–Te": [2.71]}, "band_gap_eV": {"HSE06": 1.53, "screened hybrid": 1.9, "r²SCAN+rVV10": 1.18, "rev-vdW-DF2": 1.1, "r²SCAN+rVV10 with spin–orbit coupling": 0.86, "G₀W₀ from r²SCAN, on HSE06's structure": 1.71}, "valence_band_from_the_vacuum_eV": {"HSE06": -5.0, "screened hybrid": -5.2, "r²SCAN+rVV10": -4.88, "rev-vdW-DF2": -4.9, "r²SCAN+rVV10 with spin–orbit coupling": -4.59}, "static_screening_length_in_r²SCAN+rVV10_Å": 61.4, "carriers_trapped_by_the_perfect_sheet": {"about": "In the same cells and methods, the sheet with no defect was searched for a pair of holes or of electrons that traps itself, from joined atoms and broken bonds, and in HSE06 for a single carrier, from a few distortions. A positive depth means that they are lower trapped than in the band, and a negative one that the state is metastable. No barrier to trapping was calculated, and none of this was checked against a measurement.", "states": [{"carriers": "an electron", "structure_in_HSE06": "No bond is made or broken. The largest moment is 0.49 μB, on W.", "transition": "(0/-1)", "below_the_conduction_band_eV": {"HSE06": -0.28, "screened hybrid": -0.08}}]}, "formation_energy_eV_per_formula_unit": {"HSE06": -0.39, "r²SCAN+rVV10": 0.01, "rev-vdW-DF2": 0.06}}, "formation_energy_when_neutral_eV": {"caution": "Some of these results are doubtful; see the notes after them.", "from solid As (R-3m) and solid Te (P3_121)": {"HSE06": 0.87, "r²SCAN+rVV10": 0.75, "rev-vdW-DF2": 0.71}, "on the two limits": "They are lower bounds, since a guest's own compounds with the host's elements may form first, which can raise them by several eV.", "W-rich, with As from solid As (R-3m)": {"HSE06": 0.68}, "Te-rich, with As from solid As (R-3m)": {"HSE06": 0.87}, "notes_on_the_results": {"caution": ["In r²SCAN+rVV10 and rev-vdW-DF2 a carrier spreads over the cell, unlike in HSE06."]}}, "charge_with_the_Fermi_level_at_mid_gap": {"HSE06": "-1", "screened hybrid": "-1", "r²SCAN+rVV10": "-1", "rev-vdW-DF2": "-1"}, "charges_stable_within_the_gap": {"HSE06": [0, -1], "screened hybrid": [1, 0, -1]}, "charge_transition_levels": [{"transition": "(+1/0)", "caution": "Some of these results are doubtful; see the notes after them.", "from_the_vacuum_eV": {"HSE06": -5.15, "screened hybrid": -5.13, "r²SCAN+rVV10": -5.32, "rev-vdW-DF2": -5.34, "r²SCAN+rVV10 with spin–orbit coupling": -5.45}, "above_the_valence_band_eV": {"HSE06": -0.16, "screened hybrid": 0.07, "r²SCAN+rVV10": -0.44, "rev-vdW-DF2": -0.45, "r²SCAN+rVV10 with spin–orbit coupling": -0.86}, "below_the_conduction_band_eV": {"HSE06": 1.68, "screened hybrid": 1.83, "r²SCAN+rVV10": 1.62, "rev-vdW-DF2": 1.54, "r²SCAN+rVV10 with spin–orbit coupling": 1.72}, "notes_on_the_results": {"caution": ["In r²SCAN+rVV10, rev-vdW-DF2 and r²SCAN+rVV10 with spin–orbit coupling a carrier spreads over the cell, unlike in HSE06. At the charge +1, r²SCAN+rVV10 has another shape or spin than HSE06, and rev-vdW-DF2 starts from that. At the charge +1 the carrier is lower when spread over the cell in r²SCAN+rVV10, where a higher state that holds it is counted."]}}, {"transition": "(0/-1)", "caution": "Some of these results are doubtful; see the notes after them.", "from_the_vacuum_eV": {"HSE06": -4.59, "screened hybrid": -4.55, "r²SCAN+rVV10": -4.53, "rev-vdW-DF2": -4.56, "r²SCAN+rVV10 with spin–orbit coupling": -4.28}, "above_the_valence_band_eV": {"HSE06": 0.41, "screened hybrid": 0.65, "r²SCAN+rVV10": 0.35, "rev-vdW-DF2": 0.34, "r²SCAN+rVV10 with spin–orbit coupling": 0.31}, "below_the_conduction_band_eV": {"HSE06": 1.12, "screened hybrid": 1.25, "r²SCAN+rVV10": 0.83, "rev-vdW-DF2": 0.76, "r²SCAN+rVV10 with spin–orbit coupling": 0.55}, "notes_on_the_results": {"caution": ["In r²SCAN+rVV10, rev-vdW-DF2 and r²SCAN+rVV10 with spin–orbit coupling a carrier spreads over the cell, unlike in HSE06."]}}], "agreement_of_the_methods": "HSE06, r²SCAN+rVV10 and rev-vdW-DF2 agree on the sign of the formation energy from the elements, and span 0.16 eV, or 18% of the largest. HSE06, screened hybrid, r²SCAN+rVV10 and rev-vdW-DF2 agree on its charge at mid-gap. From the vacuum, the 4 functionals' (+1/0) levels span 0.21 eV, or 14% of HSE06's gap. From the vacuum, the 4 functionals' (0/-1) levels span 0.06 eV, or 4% of HSE06's gap.", "states": [{"charge": 1, "method": "HSE06", "net_spin_μB": 0, "structure": "One As lies 0.13 Å inwards from a site of Te, with 3 W at 2.56 Å.", "Bader_charges_e": ["As -0.47"], "one_electron_levels_in_the_gap_eV": {"HSE06": ["0.25: empty, 65% on W, 31% on Te"], "r²SCAN+rVV10 with spin–orbit coupling": ["0.20 (×2): empty"]}, "charge_correction_eV": 0.61, "nearest_atoms": ["As 0.00 0.00 1.62", "W 0.01 -1.92 -0.06", "W 1.61 1.06 -0.08", "W -1.60 1.06 -0.08", "Te 3.44 0.01 1.70", "Te -3.44 0.02 1.70", "Te 1.73 3.00 1.79", "Te -1.73 3.00 1.79", "Te -1.72 -3.01 1.75", "Te 1.72 -3.01 1.76", "Te 0.00 0.01 -1.97"], "next_states_found": [{"higher_by_eV": {"HSE06": 0.03}, "net_spin_μB": 0, "structure": "One As lies 0.85 Å inwards from a site of Te, with 3 W at 2.49 Å and 1 Te at 2.61 Å."}]}, {"charge": 0, "method": "HSE06", "net_spin_μB": 1, "structure": "One As lies 0.15 Å inwards from a site of Te, with 3 W at 2.56 Å.", "largest_moments_μB": ["W 0.13", "W 0.08", "W 0.07", "W 0.07"], "Bader_charges_e": ["As -0.50"], "one_electron_levels_in_the_gap_eV": {"HSE06": ["0.27: down, empty, 69% on W, 27% on Te"], "r²SCAN+rVV10 with spin–orbit coupling": []}, "nearest_atoms": ["As 0.00 0.00 1.60", "W 1.67 0.97 -0.07", "W 0.04 -1.94 -0.07", "W -1.66 1.01 -0.07", "Te -1.71 -2.99 1.73", "Te -3.45 0.01 1.73", "Te 3.46 0.00 1.74", "Te 1.73 2.99 1.74", "Te 1.73 -3.00 1.76", "Te -1.74 3.00 1.76", "Te 0.00 0.00 -1.96"]}, {"charge": -1, "method": "HSE06", "net_spin_μB": 0, "structure": "One As lies 0.17 Å inwards from a site of Te, with 3 W at 2.56 Å.", "Bader_charges_e": ["As -0.53"], "one_electron_levels_in_the_gap_eV": {"HSE06": [], "r²SCAN+rVV10 with spin–orbit coupling": []}, "charge_correction_eV": 0.68, "nearest_atoms": ["As 0.00 0.00 1.58", "W 0.00 -1.95 -0.07", "W -1.69 0.97 -0.07", "W 1.69 0.97 -0.07", "Te -1.73 2.99 1.74", "Te 1.72 -3.00 1.74", "Te 3.46 0.00 1.74", "Te 1.73 2.99 1.75", "Te -1.72 -3.00 1.74", "Te -3.46 0.00 1.74", "Te 0.00 0.00 -1.95"]}], "lowest_neutral_shapes_of_the_search": [{"method": "r²SCAN+rVV10, roughly, in the small cell", "above_the_lowest_eV": 0.0, "net_spin_μB": 1, "structure": "One As lies 0.31 Å inwards from a site of Te, with 3 W at 2.51 Å."}, {"method": "r²SCAN+rVV10, roughly, in the small cell", "above_the_lowest_eV": 1.94, "net_spin_μB": 1, "structure": "One W lies in the sheet's middle plane, in a hollow, with 2 W at 2.63 Å and 6 Te at 2.69 (×4), 2.88 and 2.90 Å. One As lies 0.66 Å inwards from a site of Te, with 2 W at 2.55 Å and 1 Te at 2.61 Å. A site of W is empty, and around it Te–Te is 3.56 (×2), 3.59 (×2), 3.77 and 3.84 Å, against 3.54 and 3.60 Å in the perfect sheet. Those two sites are 2.72 Å apart. Of the host's atoms, these have drawn together: W–W from 3.54 to 3.17 Å (×2)."}, {"method": "r²SCAN+rVV10, roughly, in the small cell", "above_the_lowest_eV": 2.38, "net_spin_μB": 1, "structure": "One W lies 0.23 Å along the normal and 1.39 Å sideways from a site of W, with 1 As at 2.50 Å, 3 W at 2.58, 2.81 and 3.46 Å and 6 Te at 2.69, 2.76 (×2), 2.98, 3.12 and 3.16 Å. From it, that site's other neighbours are 1 Te at 4.35 Å. One As lies 0.14 Å outwards and 0.33 Å sideways from a site of Te, with 3 W at 2.50, 2.58 and 2.68 Å. Those two sites are 2.72 Å apart. Of the host's atoms, these have drawn together: W–W from 3.54 to 3.15 Å."}], "run_times": ["r²SCAN+rVV10 single point in our DFT code (36 atoms): 15 s on 4 vCPUs (AMD EPYC).", "r²SCAN+rVV10 rough relaxations of the search, up to eight in turn, in our DFT code, 18 runs (36 atoms): 44 to 1,545 s each on 4 vCPUs (AMD EPYC 9755).", "relaxations with a learned potential, and not DFT (36 atoms): 3 s on one shared H100.", "r²SCAN+rVV10 single point in our DFT code, 5 runs (108 atoms): 45 to 262 s each on 16 vCPUs (AMD EPYC, AMD EPYC 9755, Intel Xeon 6975P-C).", "r²SCAN+rVV10 relaxation in our DFT code, 9 runs (108 atoms): 158 to 586 s each on 16 vCPUs (AMD EPYC 9755, Intel Xeon 6975P-C).", "HSE06 single point in our DFT code (108 atoms): 13 s on one H100.", "HSE06 relaxation in our DFT code, 6 runs (108 atoms): 14 to 45 s each on one H100.", "HSE06 search for a lower electronic state in our DFT code, 4 runs (108 atoms): 57 to 83 s each on one H100.", "r²SCAN+rVV10 search for a lower electronic state in our DFT code, 3 runs (108 atoms): 687 to 948 s each on 16 vCPUs (AMD EPYC 9755).", "screened hybrid single point in our DFT code (108 atoms): 33 s on one H200.", "screened hybrid single point with a search for a lower electronic state in our DFT code, 3 runs (108 atoms): 58 to 161 s each on one H100.", "rev-vdW-DF2 single point in our DFT code (108 atoms): 26 s on 16 vCPUs (AMD EPYC).", "rev-vdW-DF2 relaxation with a search for a lower electronic state in our DFT code, 3 runs (108 atoms): 121 to 464 s each on 16 vCPUs (AMD EPYC 9755, Intel Xeon 6975P-C).", "r²SCAN+rVV10 spin–orbit single point in our DFT code (108 atoms): 17 s on one H200.", "r²SCAN+rVV10 spin–orbit single point with a search for a lower electronic state in our DFT code, 3 runs (108 atoms): 27 to 55 s each on one H100."]}